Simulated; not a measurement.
{"formula": "MnAg4Au5", "space_group": "P4/mmm", "property": "electric field gradients and quadrupole couplings", "method": {"name": "r²SCAN", "program": "dft", "known_error": "These runs use the DFT code's usual PAW data, as the ground state did."}, "notes": ["The gradients are for atoms at rest. Vzz is the tensor's principal value of largest size. A coupling is the size of eQVzz/h, for the isotope's tabulated quadrupole moment Q (Stone, IAEA, INDC(NDS)-0833, 2021). A site's number counts its element's sites in the structure's order.", "Spin–orbit coupling is left out, which can move the gradients at and beside Au. In our tests it moved some heavy elements' by next to nothing, and Bi's in Bi₂Se₃ by over half.", "The gradients are those of the magnetic state, whose order, uneven filling of the orbitals or slight distortion can give a site a gradient or an asymmetry that the structure's symmetry forbids. Where it makes a site's atoms differ, the largest is given. An NQR line leaves out the hyperfine field of that order, which would split it.", "The remaining notes are on the crystal's structure and ground state.", "r²SCAN can give a metal moments that are too large, or that the real one lacks, and can choose the wrong order."], "caution": "Some of these results are doubtful; see the notes after them.", "structure": {"cell": {"a": 3.436, "c": 14.712}, "sites": [["Mn", "1a", 0, 0, 0], ["Ag", "2g", 0, 0, 0.1986], ["Ag", "2g", 0, 0, 0.3995], ["Au", "1d", 0.5, 0.5, 0.5], ["Au", "2h", 0.5, 0.5, 0.0961], ["Au", "2h", 0.5, 0.5, 0.2988]], "relaxed_in": "r²SCAN", "starting_structure": "a calculated one from the Alexandria database"}, "values": {"sites": {"Mn": {"Vzz_1e21_V_per_m2": 0.44, "asymmetry": 0.0, "isotope": "55Mn", "quadrupole_coupling_size_MHz": 3.54, "highest_NQR_line_MHz": 1.06}, "Ag1": {"Vzz_1e21_V_per_m2": 1.51, "asymmetry": 0.0}, "Ag2": {"Vzz_1e21_V_per_m2": 1.0, "asymmetry": 0.0}, "Au1": {"Vzz_1e21_V_per_m2": -6.9, "asymmetry": 0.0, "Vzz_axis": "along c (towards a neighbouring Au)", "isotope": "197Au", "quadrupole_coupling_size_MHz": 91.3, "highest_NQR_line_MHz": 45.6}, "Au2": {"Vzz_1e21_V_per_m2": -12.0, "asymmetry": 0.0, "Vzz_axis": "along c (towards a neighbouring Au)", "isotope": "197Au", "quadrupole_coupling_size_MHz": 159, "highest_NQR_line_MHz": 79.3}, "Au3": {"Vzz_1e21_V_per_m2": -6.23, "asymmetry": 0.0, "Vzz_axis": "along c (towards a neighbouring Au)", "isotope": "197Au", "quadrupole_coupling_size_MHz": 82.4, "highest_NQR_line_MHz": 41.2}}}, "ground_state": {"method": "r²SCAN", "program": "dft", "energy_above_hull_meV_per_atom": 37, "magnetic_order": "antiferromagnetic"}, "notes_on_the_results": {"notes": ["At Au1, a coarser mesh of k-points changes the gradient by 9%.", "At Au3, a coarser mesh of k-points changes the gradient by 8%.", "By Löwdin's projections in the DFT code, Au1's d orbitals hold 9.81 electrons, and dxy + dx²−y² − (dxz + dyz)/2 − dz² is +0.02, with z along the axis of Vzz; Au2's d orbitals hold 9.75 electrons, and dxy + dx²−y² − (dxz + dyz)/2 − dz² is +0.02, with z along the axis of Vzz; Au3's d orbitals hold 9.81 electrons, and dxy + dx²−y² − (dxz + dyz)/2 − dz² is +0.02, with z along the axis of Vzz. These counts move charge from anions to cations, so they compare only between sites with like neighbours, and to about 0.03 electron. A positive imbalance makes Vzz more positive, but uneven p orbitals, which aren't counted, often outweigh it.", "The gradient at Au1, Au2 and Au3 is less sure than the known error says. Those of linear gold(I) were 11 to 38% too small, and those of square-planar gold(III) up to 1.9 mm/s off, most of all where the measured one is near zero.", "At Mn, Ag1 and Ag2, a coarser mesh of k-points may change the gradient by up to a quarter, or by 0.04 × 10²¹ V/m² where it is small.", "The remaining notes are on the crystal's structure and ground state.", "Started from a learned potential's guess instead, DFT relaxes the crystal into another form, with space group P4/mmm and 17.19 Å³ per atom, which is 22 meV per atom lower, and which the energy above the hull doesn't count."]}, "run_times": {"this_property": ["r²SCAN single point with electric field gradients (20 atoms, 676 k-points, spin-polarised): 5.8 min on 16 vCPUs (Intel Xeon).", "r²SCAN single point with electric field gradients on a coarser k-mesh as a check (20 atoms, 256 k-points, spin-polarised): 4.8 min on 4 vCPUs (Intel Xeon).", "r²SCAN single point (20 atoms, 256 k-points, spin-polarised): 62 s on 16 vCPUs (Intel Xeon).", "Together these used 2.1 vCPU-hours."]}}